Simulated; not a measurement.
{"formula": "CaSe2O5", "space_group": "C2/c", "property": "refractive index and optical absorption", "method": {"name": "r²SCAN by independent particles, moved to HSE06's gap, without excitons, local fields, phonons or spin–orbit coupling", "program": "dft", "known_error": "In our tests on 54 crystals with direct gaps over 1.2 eV, it missed the refractive index measured below the gap by 3% on average, while Abbe numbers were about a quarter too high, and absorption near the edge was often only half the measured."}, "notes": ["Local fields, which are strong in a molecule or a molecular ion, would lower the index most along its bonds, and can halve the birefringence.", "Coordinates of k are in the reciprocal axes of the conventional cell.", "The remaining notes are on the crystal's structure and ground state.", "The gap in r²SCAN is typically 20 to 30% too narrow, by our tests."], "caution": "The crystal's structure or ground state is in some doubt; see the notes after the results.", "values": {"refractive_index_at_long_wavelengths": 1.81, "electronic_permittivity": 3.29, "refractive_index_at_589_nm": 1.85, "refractive_index_at_589_nm_by_polarisation": {"nearly perpendicular to the ab plane": 1.69, "along b": 1.9, "at 3° from a": 1.95}, "birefringence_at_long_wavelengths": 0.225, "birefringence_at_589_nm": 0.255, "abbe_number": 31, "onset_of_direct_absorption_at_1_per_μm_eV": 5.04, "onset_above_band_gap_eV": 0.12, "onset_of_direct_absorption_at_10_per_μm_eV": 5.1, "direct_absorption_at_589_nm_per_μm": 0, "efficiency_of_an_ideal_solar_cell_0.5_μm_thick_by_direct_absorption_percent": 0.0}, "structure": {"cell": {"a": 8.185, "b": 11.623, "c": 6.174, "beta": 119.59}, "sites": [["Ca", "4e", 0, 0.0857, 0.25], ["Se", "8f", 0.1419, 0.3595, 0.1197], ["O", "4e", 0, 0.4172, 0.25], ["O", "8f", 0.1644, 0.0657, 0.6886], ["O", "8f", 0.1906, 0.2258, 0.2251]], "relaxed_in": "r²SCAN", "starting_structure": "a calculated one from the Open Quantum Materials Database"}, "ground_state": {"method": "r²SCAN", "program": "dft", "energy_above_hull_meV_per_atom": 14, "magnetic_order": "none"}, "notes_on_the_results": {"notes": ["Every transition is moved up by 0.99 eV, which makes the least direct gap 5.03 eV, as in HSE06. The band gap in HSE06 is 4.93 eV, and without phonons nothing is absorbed between the two.", "The transition across r²SCAN's least direct gap, at the zone-boundary point k = (0, 1, 0), is forbidden or nearly so: its Kane energy 2|p|²/m is under 0.01 eV. The first transition at that point whose mean Kane energy is 1 eV or more lies 0.22 eV higher. But absorption is strong just above that gap, so the transition across the least direct gap doesn't describe the edge.", "The polarisations' onsets lie close together: their spread, from where one reaches 1 per μm to where all do, is 0.07 eV.", "Up to 12 eV, the mean ε₂, smoothed by 0.1 eV, has peaks of 2.9 at 5.4 eV, 3.7 at 8.6 eV, 2.8 at 10.1 eV and 4.8 at 11.7 eV.", "The onsets share the error of HSE06's gap. In our tests on crystals other than halides to which it gave 4 to 6 eV, HSE06 missed 14 measured band gaps by 0.4 eV on average, nearly always too narrow, and 28 edges of absorption by as much, either way.", "The remaining notes are on the crystal's structure and ground state.", "The crystal lies 14 meV per atom above another structure of this formula, a measured one (COD 2106897) in space group Pbca."]}, "run_times": {"this_property": ["HSE06 single point with band energies (16 atoms, 3×3×3 k-mesh, bands at 8 k-points): 20 s on 16 vCPUs (AMD EPYC).", "r²SCAN single point with independent-particle optics (16 atoms, 80 k-points, 135 bands, k·p interpolation between the k-points): 39 s on 4 vCPUs (AMD EPYC).", "r²SCAN single point with independent-particle optics (16 atoms, 80 k-points, 1 k-point for the optics, 40 empty bands): 14 s on 4 vCPUs (AMD EPYC).", "Together these used 8.9 vCPU-minutes."]}}